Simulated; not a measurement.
{"formula": "SrCdTl2", "space_group": "Fm-3m", "property": "band gap", "method": {"name": "HSE06, without phonons or spin–orbit coupling", "program": "dft", "known_error": "In our tests HSE06 closed several narrow gaps, of up to 0.3 eV, and an optical one of 0.75 eV. A zero can also be false where the real crystal has a lower symmetry."}, "values": {"band_gap_eV": 0.0, "band_gap_with_spin_orbit_eV": null}, "structure": {"cell": {"a": 7.691}, "sites": [["Sr", "4a", 0, 0, 0], ["Cd", "4b", 0.5, 0.5, 0.5], ["Tl", "8c", 0.25, 0.25, 0.25]], "relaxed_in": "r²SCAN", "starting_structure": "a calculated one from the Materials Project"}, "ground_state": {"method": "r²SCAN", "program": "dft", "energy_above_hull_meV_per_atom": 66, "band_gap_eV": 0.0, "band_gap_with_spin_orbit_eV": 0.0, "magnetic_order": "none"}, "notes_on_the_results": {"notes": ["HSE06 with spin–orbit coupling wasn't run, since so plain a metal would have no gap with it either.", "The remaining notes are on the crystal's structure and ground state.", "Spin–orbit coupling takes the ground state's density of states at the Fermi level from 0.36 to 0.27 per eV per atom."]}, "run_times": {"this_property": ["HSE06 single point with band energies (4 atoms, 5×5×5 k-mesh, bands at 12 k-points): 14 s on 16 vCPUs (Intel Xeon)."]}}